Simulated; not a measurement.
{"formula": "CaAg2", "space_group": "P6/mmm", "property": "orbital make-up of the electronic states", "method": {"name": "r²SCAN, with Löwdin's projections of the states", "program": "our DFT code", "known_error": "In our tests on 61 crystals, our DFT code and VASP agreed within 0.05 eV on a centre and 1 point on a share nine times in ten, but another choice of orbitals often changes a share by 10 to 60% of itself, and typically moves a centre by 0.1 eV, or by 0.3 for an early metal's d and 0.7 for a metal's p."}, "notes": ["Our DFT code projects the states on free atoms' orbitals, made orthogonal by Löwdin's method, and our own script averages over energy, so counts and shares are approximate.", "A shell's centre is the mean energy of the middle 80% of its filled states, over all its element's atoms, and its marks are the means around their 10% and 90% points. Its count includes its share of the bonds, so a formally empty shell has one too.", "Energies are from the Fermi level, and states are counted down to −12 eV. A shell may have gaps between its marks, so its centre is a mean and needn't be a level. Weight in a distant band can pull a mark far out, and the centre too.", "Densities of states are of both spins, and are converged to about 5%, except beside narrow peaks and in dips. Those at the Fermi level are averaged over about 0.1 eV, so beside a steep edge they take in its tail.", "The empty d shell of Ca is projected on for the shares, and not for the counts.", "The d shell of Ca is wide enough to take in part of the neighbours' states, so its weight at the Fermi level can be too high."], "caution": "Some of these results are doubtful; see the notes after them.", "structure": {"cell": {"a": 4.723, "c": 3.62}, "sites": [["Ca", "1a", 0, 0, 0], ["Ag", "2d", "1/3", "2/3", 0.5]], "relaxed_in": "r²SCAN", "starting_structure": "a calculated one from the Alexandria database"}, "values": {"filled_shells": {"Ag 4d": {"electrons_per_atom": 9.9, "centre_eV": -4.95, "lower_mark_eV": -5.8, "upper_mark_eV": -4.0}}, "states_at_the_fermi_level_per_eV_per_atom": 0.35, "mean_states_per_eV_per_atom_in_ranges_from_the_fermi_level": {"−1.5 to 0 eV": 0.3, "−0.3 to 0 eV": 0.3, "0 to 0.3 eV": 0.4, "0 to 1.5 eV": 0.56}, "shares_at_the_fermi_level_percent": {"Ca 3d": 32, "Ag 4d": 5, "the rest": 63}, "states_at_the_fermi_level_per_eV_per_atom_of_its_element": {"Ca 3d": 0.33, "Ag 4d": 0.025}}, "ground_state": {"method": "r²SCAN", "program": "our DFT code", "energy_above_hull_meV_per_atom": 31, "magnetic_order": "none"}, "notes_on_the_results": {"notes": ["Within 1.5 eV of the Fermi level the density of states, per eV and atom and averaged over about 0.1 eV, is highest (0.70) at +0.75 eV. Within 1.5 eV of the Fermi level it is lowest (0.23) at the lower end of that range.", "The rest of the states lies in shells that aren't named, such as most elements' outer s, or in no orbital, as between the atoms. At the Fermi level it is so large that the named shells are a poor description. Most metals' empty p shells aren't projected on, so their neighbours' counts and shares take in part of that weight.", "The remaining notes are on the crystal's structure and ground state.", "The crystal lies 31 meV per atom above another structure of this formula, one from the Materials Project in space group Imma."]}, "run_times": {"this_property": ["Our DFT code, r²SCAN single point with density of states, 2 runs (3 atoms, 810 k-points, 4,608-point k-mesh for the density of states): 18 s each on 4 vCPUs (Intel Xeon).", "Of these, the runs added for the analysis of the shells (methods run: r²SCAN) used 72 vCPU-seconds.", "Of these, the runs added for the analysis of the Fermi level (methods run: r²SCAN) used 72 vCPU-seconds.", "A calculation may also rest on runs that weren't added for it."]}}